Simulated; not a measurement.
{"material": "amorphous Ge₄₈Ag₁₃Te₂₆Se₁₃", "family": "infrared chalcogenide glasses", "design": {"base": "Ge", "second": "Se", "second_percent": 13, "third": "Te", "third_percent": 26, "fourth": "Ag", "fourth_percent": 13}, "nominal_atomic_percent": {"Ag": 13.0, "Ge": 48.0, "Se": 13.0, "Te": 26.0}, "method": "One cell of this glass, which learned potentials quenched from the melt and DFT then relaxed. One cell's values scatter about the glass's. The melts were cooled under a load, which was chosen to bring six trial glasses near their measured densities. So fast a quench leaves more disorder than a real glass has, and the composition may really crystallise or unmix. VASP then calculated the cells in r²SCAN+rVV10 at one k-point, without spin. A cell counts as relaxed if no force is over 0.15 eV/Å. A learned potential proposes how the ions follow a strain or a field, and directions in which it slides are pinned. That can leave one cell's modulus a fifth too high. The moduli are Voigt's averages, an upper bound. Neighbours are counted within 0.4 Å of the sum of their covalent radii but not across four-membered rings, and their means are over the atoms. The mean bond length averages each kind of bond's median. The formation energy is from the elements' crystals and molecules, whose runs had their own cutoff and k-meshes, with no correction. The electrons' responses are plain r²SCAN's. The spectrum is of independent electrons on a finer mesh, with the empty bands raised by HSE06's shift. Tauc's line is fitted where α is 100,000 to 400,000 per cm. The index is at 1550 nm, from that spectrum alone. The index leaves out the defects' absorption, below the Tauc gap or under 0.25 eV in r²SCAN. A nearly gapless cell's index can be a fifth from the others'.", "check_against_measurements": {"summary": "Against measurements on chalcogenide films and glasses, this method's mean error, and its root-mean-square error in a change, were: density 3% low and 4% (32 cases, and 1 with no value); Young's modulus 14% low and 20% (32 cases); index 7% high and 11% (18 cases); dielectric constant κ 4% high and 24% (8 cases, and 2 with no value); Tauc gap 22% low and 29% (27 cases). Over amorphous materials of all sorts, they were 1% high and 2% for 50 bond lengths, and 1% high and 13% for 53 coordination numbers. Between like materials the Tauc gap did no better than predicting no change. There were too few cases to judge dielectric constant κ. No formation energy or thermal conductivity was compared.", "properties": {"density": {"bar": "met", "least_change_taken_as_resolved": "10%"}, "Young's modulus": {"bar": "missed, with an error in a change of 20%, against a bar of 13% and 44% for predicting no change", "least_change_taken_as_resolved": "22%"}, "refractive index": {"bar": "missed, with an error in a change of 11%, against a bar of 3.5% and 22% for predicting no change", "least_change_taken_as_resolved": "13%"}, "mean bond length": {"bar": "missed, with an error in a change of 2.7% among films, against a bar of 2% and 22% for predicting no change", "least_change_taken_as_resolved": "4%"}, "mean coordination number": {"bar": "missed, with an error in a change of 13% (15% among films), against a bar of 10% and 69% for predicting no change", "least_change_taken_as_resolved": "17%"}}, "failed": {"Tauc gap, between like materials": "an error in a change of 29%, against a bar of 9% and 24% for predicting no change"}}, "atoms_in_the_cell": {"Ag": 12, "Ge": 46, "Se": 13, "Te": 25}, "density_g_per_cm3": 5.809, "youngs_modulus_gpa": 43.064, "mean_coordination": 3.688, "mean_bond_length_angstrom": 2.635, "formation_energy_ev_per_atom": 0.022, "bulk_modulus_gpa": 34.784, "shear_modulus_gpa": 16.644, "failures": [], "structure_from_the_learned_potential": {"cubic_cell_side_angstrom": 13.57, "positions_angstrom": {"Ag": [[11.113, 11.659, 4.876], [8.388, 11.065, 0.592], [4.523, 7.656, 5.371], [7.518, 4.794, 11.419], [4.938, 4.298, 12.493], [2.641, 1.112, 11.378], [1.196, 9.995, 11.611], [10.067, 12.96, 8.906], [11.949, 1.296, 1.131], [12.296, 4.546, 4.597], [4.451, 1.497, 2.702], [10.105, 6.75, 4.53]], "Ge": [[3.338, 11.552, 8.077], [9.738, 0.852, 10.947], [7.447, 12.296, 2.945], [6.959, 1.723, 6.534], [4.4, 6.051, 8.905], [5.599, 3.59, 7.339], [10.842, 9.681, 12.479], [5.845, 11.778, 8.495], [8.33, 2.198, 4.495], [0.303, 4.202, 12.808], [1.937, 3.574, 10.851], [0.632, 3.558, 2.956], [12.321, 12.22, 9.838], [0.997, 9.954, 4.386], [3.348, 4.857, 0.956], [6.421, 6.877, 12.603], [0.619, 1.267, 4.1], [7.236, 4.821, 1.684], [13.151, 2.042, 8.2], [4.024, 10.947, 1.106], [11.38, 4.624, 12.753], [9.516, 10.701, 3.056], [11.166, 9.727, 1.409], [11.374, 7.166, 12.164], [3.222, 0.367, 7.359], [13.401, 6.382, 9.055], [7.602, 13.557, 8.208], [4.015, 5.385, 6.527], [0.917, 0.799, 6.54], [11.921, 9.42, 7.68], [6.813, 2.491, 12.409], [5.108, 8.703, 11.495], [10.876, 2.33, 4.767], [1.803, 12.458, 1.032], [8.824, 9.701, 10.823], [5.601, 11.043, 10.945], [7.022, 1.158, 2.66], [8.486, 7.005, 1.893], [6.609, 10.369, 6.538], [5.761, 10.417, 2.957], [0.724, 4.127, 8.737], [0.449, 6.405, 5.482], [0.345, 10.842, 8.481], [8.336, 1.778, 0.67], [7.797, 8.887, 3.363], [11.263, 7.118, 8.251]], "Se": [[1.817, 4.245, 6.533], [4.608, 8.407, 9.182], [6.686, 5.175, 8.816], [8.209, 8.366, 13.445], [12.591, 11.334, 12.092], [13.406, 12.21, 6.502], [11.917, 0.364, 3.659], [2.26, 13.223, 3.321], [3.277, 5.641, 11.031], [0.714, 2.324, 0.767], [7.306, 0.769, 10.744], [4.6, 10.395, 5.099], [0.074, 7.288, 11.223]], "Te": [[13.381, 0.962, 10.585], [5.206, 6.761, 1.491], [9.522, 10.407, 8.285], [4.955, 0.494, 5.38], [6.003, 12.155, 13.293], [0.971, 6.109, 0.923], [4.454, 1.661, 13.436], [1.412, 7.807, 7.577], [7.467, 4.68, 4.345], [7.416, 7.943, 5.837], [10.401, 5.261, 6.756], [12.028, 8.982, 5.087], [3.261, 3.905, 3.429], [9.985, 13.42, 13.424], [4.207, 2.1, 9.049], [10.695, 1.68, 7.386], [0.263, 10.185, 1.753], [10.05, 3.569, 10.753], [3.068, 11.988, 10.724], [9.508, 7.09, 10.206], [3.107, 8.87, 13.219], [11.155, 7.055, 1.987], [2.196, 7.515, 3.817], [10.183, 3.606, 1.358], [8.294, 12.211, 5.544]]}}, "structure_relaxed_by_dft": {"cubic_cell_side_angstrom": 13.627, "positions_angstrom": {"Ag": [[11.125, 11.867, 4.816], [8.686, 11.193, 0.552], [4.355, 7.711, 5.474], [7.363, 4.627, 11.452], [4.797, 3.959, 12.559], [2.799, 0.988, 11.547], [1.186, 9.775, 11.509], [10.145, 13.068, 8.819], [12.166, 1.247, 1.167], [12.622, 4.674, 4.82], [4.738, 1.878, 2.862], [10.07, 7.234, 4.467]], "Ge": [[3.25, 11.454, 8.146], [9.81, 0.778, 10.978], [7.582, 12.325, 3.001], [6.964, 1.68, 6.633], [4.344, 5.942, 8.974], [5.516, 3.517, 7.395], [10.853, 9.634, 12.421], [5.808, 11.754, 8.547], [8.427, 2.264, 4.636], [0.296, 4.245, 12.894], [1.989, 3.495, 11.063], [0.674, 3.64, 3.051], [12.409, 12.287, 9.754], [0.956, 10.492, 4.254], [3.295, 4.858, 0.924], [6.422, 6.777, 12.58], [0.617, 1.321, 4.154], [7.194, 4.776, 1.725], [13.187, 2.024, 8.306], [4.123, 10.953, 1.148], [11.433, 4.586, 12.813], [9.592, 10.671, 3.094], [11.112, 9.762, 1.283], [11.41, 7.11, 12.145], [3.204, 0.237, 7.382], [13.545, 6.324, 8.997], [7.616, 13.526, 8.277], [3.919, 5.325, 6.541], [0.922, 0.843, 6.589], [12.032, 9.474, 7.756], [6.816, 2.357, 12.582], [5.03, 8.601, 11.536], [10.972, 2.573, 4.83], [2.11, 12.702, 0.986], [8.808, 9.611, 10.845], [5.55, 10.953, 10.971], [7.215, 1.185, 2.762], [8.478, 6.995, 1.819], [6.668, 10.375, 6.623], [5.839, 10.477, 3.026], [0.838, 4.05, 8.864], [0.278, 6.937, 5.137], [0.446, 10.984, 8.357], [8.505, 1.811, 0.749], [7.822, 8.867, 3.375], [11.388, 7.13, 8.239]], "Se": [[1.801, 4.067, 6.65], [4.563, 8.326, 9.194], [6.633, 5.087, 8.88], [8.106, 8.384, 13.452], [12.633, 11.191, 11.946], [13.428, 12.289, 6.355], [11.911, 0.558, 3.737], [2.189, 13.208, 3.394], [3.351, 5.594, 11.178], [0.812, 2.39, 0.85], [7.367, 0.672, 10.89], [4.66, 10.434, 5.153], [0.112, 7.236, 11.206]], "Te": [[13.47, 0.893, 10.667], [5.178, 6.73, 1.389], [9.608, 10.443, 8.378], [4.902, 0.549, 5.372], [6.139, 12.015, 13.315], [0.91, 6.205, 0.975], [4.522, 1.358, 0.122], [1.464, 7.739, 7.401], [7.331, 4.68, 4.403], [7.404, 7.921, 5.828], [10.493, 5.488, 6.485], [12.133, 9.129, 5.096], [3.283, 4.1, 3.496], [10.188, 13.549, 13.489], [4.173, 1.937, 9.11], [10.702, 1.844, 7.479], [13.366, 11.201, 1.882], [10.035, 3.527, 10.855], [3.004, 11.884, 10.805], [9.541, 7.047, 10.129], [3.068, 8.917, 13.384], [11.173, 7.102, 1.875], [2.19, 7.936, 3.628], [10.358, 3.6, 1.431], [8.332, 12.253, 5.645]]}}, "run_times": ["melt and quench on the learned potential PET-MAD-S 1.6 (with VASP's single points, to correct its pressure), 6 runs (96 to 104 atoms): 5,100 to 8,414 s each on 4 vCPUs (AMD EPYC).", "r²SCAN+rVV10 relaxation in VASP, 6 runs (96 to 104 atoms): 728 to 2,753 s each on 16 vCPUs (AMD EPYC, Intel Xeon).", "r²SCAN response to a field in VASP, with no result, 3 runs: 94 to 131 s each on 16 vCPUs (AMD EPYC).", "r²SCAN+rVV10 elastic constants in VASP, 6 runs (96 to 104 atoms): 672 to 1,789 s each on 16 vCPUs (AMD EPYC).", "HSE06 levels in VASP, 4 runs (96 to 104 atoms): 207 to 352 s each on 16 vCPUs (AMD EPYC).", "r²SCAN optical spectrum in VASP, 4 runs (96 to 104 atoms): 402 to 673 s each on 16 vCPUs (AMD EPYC).", "r²SCAN response to a field in VASP (96 atoms): 4,185 s on 16 vCPUs (Intel Xeon).", "r²SCAN+rVV10 force constants in VASP (96 atoms): 852 s on 16 vCPUs (AMD EPYC)."]}